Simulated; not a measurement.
{"formula": "CaIr2ZnSi", "space_group": "P4/nmm", "property": "surface energy and work function", "of": {"face": "(1 0 0)", "termination": "CaIr2ZnSi, with CaIr2ZnSi at 2.05 Å beneath it as cut"}, "method": {"name": "r²SCAN on a slab", "program": "dft", "known_error": "In our r²SCAN tests, work functions were 0.2 eV too low on average and up to 0.7 (37 faces of 16 crystals), and five elements' mean surface energies within 21% of measurement; compounds' are untested."}, "notes": ["The surface stress is rough: in our test on one face of a metal, it went from 0.8 to 1.9 N/m with the mesh and the thickness.", "The cut breaks 14.4 Ca–Ir (3.06 to 3.29 Å), 9.6 Ca–Si (3.19 Å), 4.8 Ca–Zn (3.24 Å), 4.8 Ir–Ir (2.90 Å), 4.8 Ir–Si (2.40 Å), 4.8 Ir–Zn (2.55 Å) and 4.8 Zn–Zn (2.90 Å) bonds per nm², for the two new faces together.", "The slab is bare and stoichiometric. A learned potential (PET-OMat) chose its cut and starting positions, from which r²SCAN relaxed it. A reconstruction may have been missed, and no other thickness was tried.", "The values leave out spin–orbit coupling."], "structure": {"origin_choice": 2, "cell": {"a": 4.101, "c": 10.149}, "sites": [["Ca", "2c", 0.25, 0.25, 0.2533], ["Ir", "2a", 0.75, 0.25, 0], ["Ir", "2c", 0.25, 0.25, 0.6498], ["Zn", "2b", 0.75, 0.25, 0.5], ["Si", "2c", 0.25, 0.25, 0.878]], "relaxed_in": "r²SCAN", "starting_structure": "a guess, made by putting other elements into another crystal's structure, and relaxing or resizing it with learned potentials", "slab": {"atoms": 30, "thickness_A": 12.3, "surface_cell": {"a": 4.1, "b": 10.15, "gamma": 90.0}}}, "values": {"surface_energy_J_per_m2": 1.7, "work_function_eV": 4.09, "tensile_surface_stress_averaged_over_directions_N_per_m": 1.0, "outer_atoms_move_out_from_slab_middle_A": {"Ca": -0.09, "Ir": {"least": -0.19, "greatest": 0.06}, "Zn": -0.04, "Si": 0.03}}, "ground_state": {"method": "r²SCAN", "program": "dft", "energy_above_hull_meV_per_atom": 0, "magnetic_order": "none"}, "run_times": {"this_property": ["The learned potential PET-OMat, first guess at the structure, which DFT may not use (10 atoms): 7 s on 4 vCPUs (Intel Xeon).", "The learned potential PET-OMat, screening and relaxations of candidate slabs, 3 runs (at most 112 atoms): from 27 s (1 face) to 4.1 min (13 faces) on 16 vCPUs, summing to 5.0 min.", "r²SCAN relaxation in a fixed cell, 4 runs (cell with vacuum): from 14 s (20 atoms, 81 k-points, 4 steps) to 93 s (50 atoms, 28 k-points, 5 steps) on 16 vCPUs, summing to 2.5 min.", "r²SCAN single point, 7 runs: from 15 s (10 atoms, 1,372 k-points) to 85 s (50 atoms, 50 k-points, cell with vacuum) on 16 vCPUs (Intel Xeon), summing to 5.1 min.", "Together these used 3.4 vCPU-hours.", "These runs were for 4 cuts of its faces together."]}}